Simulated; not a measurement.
{"formula": "NiSbBO5", "space_group": "C2/c", "property": "Mössbauer parameters", "of": {"nucleus": "121Sb"}, "method": {"name": "r²SCAN", "program": "dft", "known_error": "In our tests its isomer shifts missed 16 measured ones by 0.5 mm/s on average, and its quadrupole couplings missed 83 measured ones of various elements, three of them Sb's, by 10% in the median."}, "notes": ["The parameters are for atoms at rest. Velocities are for the γ ray of 37.13 keV. They are calculated without the U, on the structure and in the magnetic order that r²SCAN+U gave. The coupling is eQVzz, for the ground level's tabulated quadrupole moment Q of −543 mb (Stone, IAEA, INDC(NDS)-0833, 2021).", "The hyperfine field rests on the calculated magnetic order, leaves out its orbital and dipolar parts, and isn't given as a value. At Sb in Pd₂MnSb it was 15% too large (Phys. Rev. C 13, OSTI 7362589).", "The isomer shift is against InSb, from the density at the nucleus by a straight line that is fitted to the measured shifts of 16 sites. In our tests that line put InSb itself at +0.47 mm/s, and not at zero. How well it ranks similar crystals hasn't been tested.", "Spin–orbit coupling is left out, which can move the gradients at and beside Sb. In our tests it moved some heavy elements' by next to nothing, and Bi's in Bi₂Se₃ by over half.", "The gradients are those of the magnetic state, whose order, uneven filling of the orbitals or slight distortion can give a site a gradient or an asymmetry that the structure's symmetry forbids.", "Where the asymmetry is near 1, the signs and Vzz's axis say little.", "The remaining notes are on the crystal's structure and ground state.", "In our tests on oxides of divalent Mn or Ni, the gap in r²SCAN with a U was mostly too narrow, by up to 1.8 eV.", "r²SCAN+U can choose the wrong magnetic order, or give one to a crystal that really has none."], "caution": "The crystal's structure or ground state is in some doubt; see the notes after the results.", "structure": {"cell": {"a": 6.263, "b": 7.943, "c": 7.098, "beta": 115.38}, "sites": [["Ni", "4e", 0, 0.3529, 0.25], ["Sb", "4a", 0, 0, 0], ["B", "4e", 0, 0.6845, 0.25], ["O", "4e", 0, 0.1056, 0.25], ["O", "8f", 0.1238, 0.2095, 0.6563], ["O", "8f", 0.1633, 0.4361, 0.9086]], "relaxed_in": "r²SCAN+U (U = 2.4 eV on Ni)", "starting_structure": "a calculated one from the Alexandria database"}, "values": {"sites": {"Sb": {"isomer_shift_mm_per_s": 8.53, "quadrupole_coupling_mm_per_s": 2.45, "Vzz_1e21_V_per_m2": 5.59, "asymmetry": 0.99, "contact_hyperfine_field_T": null}}}, "ground_state": {"method": "r²SCAN+U", "program": "dft", "energy_above_hull_meV_per_atom": 137, "magnetic_order": "antiferromagnetic"}, "notes_on_the_results": {"notes": ["At Sb the asymmetry is so near 1 that the quadrupole coupling and Vzz have no sign.", "At Sb the calculation gives a contact hyperfine field of zero.", "By Löwdin's projections, Sb's valence shell holds 0.97 s and 1.75 p electrons, of which the p orbital along the axis of Vzz holds 0.59 electrons, and the two across it 0.58 each on average. These counts move charge from anions to cations, so they compare only between sites with like neighbours, and to about 0.03 electron. In our tests an imbalance of under 0.2 electron followed the gradient poorly. In a few test crystals an s electron was worth about −19 mm/s of shift, and a p electron +1.", "The remaining notes are on the crystal's structure and ground state.", "The electrons with a U may settle in several states, and this is the lowest that a search found in this cell."]}, "run_times": {"this_property": ["r²SCAN single point (16 atoms, 63 k-points, spin-polarised): 36 s on 4 vCPUs (AMD EPYC).", "r²SCAN single point, 2 runs (16 atoms, 294 k-points, spin-polarised): 42 to 51 s each on 16 vCPUs (AMD EPYC).", "r²SCAN single point with electric field gradients (16 atoms, 294 k-points, spin-polarised): 43 s on 16 vCPUs (AMD EPYC).", "Together these used 39 vCPU-minutes."]}}